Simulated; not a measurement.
{"formula": "Bi3MoO7", "space_group": "C2", "property": "refractive index and optical absorption", "method": {"name": "r²SCAN+U by independent particles, moved to HSE06's gap, without excitons, local fields, phonons or spin–orbit coupling", "program": "dft", "known_error": "We have no test on magnets, and in our tests on 54 other crystals with direct gaps over 1.2 eV, it missed the refractive index measured below the gap by 3% on average."}, "notes": ["Those differ slightly, which adds to the error of any difference between the runs, and can by itself fail a check.", "Spin–orbit coupling, which is left out, may change the gap and this spectrum.", "The onsets share the error of HSE06's gap. In our one test on a magnet of a 4d or 5d metal HSE06's gap was about 2 eV wider than the measured one, and in 44 magnetic insulators of 3d metals it missed by 0.7 eV on average.", "The remaining notes are on the crystal's structure and ground state.", "The gap in r²SCAN+U may be too narrow, but a U on Mo or W can also open a gap in a crystal that is really a metal.", "r²SCAN+U can choose the wrong magnetic order, or give one to a crystal that really has none.", "A U can give moments to a compound with one d electron that really has none, as it does the metal SrVO₃, and VO₂, whose ions really pair.", "With a U, an order of the d orbitals can distort a crystal far more than it really does."], "caution": "Some of these results are doubtful; see the notes after them.", "structure": {"cell": {"a": 7.772, "b": 11.032, "c": 7.622, "beta": 90.99}, "sites": [["Bi", "4c", 0.0493, 0, 0.2486], ["Bi", "4c", 0.2315, 0.2634, 0.0232], ["Bi", "4c", 0.2387, 0.7425, 0.4916], ["Mo", "4c", 0.0058, 0.492, 0.2511], ["O", "2a", 0, 0.1528, 0], ["O", "2a", 0, 0.4195, 0], ["O", "2a", 0, 0.8916, 0], ["O", "2b", 0, 0.1604, 0.5], ["O", "2b", 0, 0.5274, 0.5], ["O", "2b", 0, 0.8765, 0.5], ["O", "4c", 0.1532, 0.6078, 0.1944], ["O", "4c", 0.1654, 0.354, 0.2905], ["O", "4c", 0.2035, 0.6088, 0.7796], ["O", "4c", 0.2082, 0.377, 0.7212]], "relaxed_in": "r²SCAN+U (U = 2.7 eV on Mo)", "starting_structure": "a calculated one from the Alexandria database"}, "values": {"refractive_index_at_long_wavelengths": 2.56, "electronic_permittivity": 6.54, "refractive_index_at_589_nm": 2.94, "refractive_index_at_589_nm_by_polarisation": {"nearly perpendicular to the bc plane": 2.79, "along b": 2.84, "at 4° from c": 3.18}, "birefringence_at_long_wavelengths": 0.087, "birefringence_at_589_nm": 0.389, "abbe_number": null, "onset_of_direct_absorption_at_1_per_μm_eV": 2.14, "onset_above_band_gap_eV": 0.17, "onset_of_direct_absorption_at_10_per_μm_eV": 2.35, "direct_absorption_at_589_nm_per_μm": 0.64, "efficiency_of_an_ideal_solar_cell_0.5_μm_thick_by_direct_absorption_percent": 18.7}, "ground_state": {"method": "r²SCAN+U", "program": "dft", "energy_above_hull_meV_per_atom": 31, "magnetic_order": "antiferromagnetic"}, "notes_on_the_results": {"notes": ["Every transition is moved up by 0.39 eV, which makes the least direct gap 2.04 eV, as in HSE06. The band gap in HSE06 is 1.97 eV, and without phonons nothing is absorbed between the two.", "The transition across r²SCAN+U's least direct gap is weak: its Kane energy 2|p|²/m is 0.06 eV, as a mean over polarisations. The first transition at that point whose mean Kane energy is 1 eV or more lies 2.53 eV higher.", "Some polarisation reaches 1 per μm at 2.08 eV, and at 2.16 eV all of them do, a spread of 0.09 eV. The first polarisation lies along b and the last at 8° from a, 90° apart.", "Up to 9 eV, the mean ε₂, smoothed, has peaks of 3.6 at 2.4 eV and 8.0 at 6.0 eV.", "Light of 589 nm lies above the direct gap, so the index there is the real part of a complex one, which we haven't tested and which can change fast with the wavelength. The mean index doesn't rise from 656 nm to 486, where it is 2.79 and 2.33, so it has no Abbe number.", "Sunlight (AM1.5G) offers 15.3 mA/cm² above the band gap of 1.97 eV, of which a film 500 nm thick on a mirror, with no reflection at its front, absorbs 12.2 by direct transitions. With only the radiative loss of a perfect absorber with that gap, a film's efficiency would be 18.7%.", "In a magnet one shift for all transitions is crude, and those within an ion's own shell, which colour many such crystals, are missing. With Bi, spin–orbit coupling could lower the edge by anything from almost nothing to about 1.2 eV, depending on which states form it. If p, d or f levels of Bi form a band edge, spin–orbit coupling mixes them, which can brighten a weak or forbidden transition, though not one that parity forbids, and can shrink the spread between polarisations.", "HSE06 can hold up moments and open a false gap in a compound of a 4d or 5d metal that is really a metal, as many ruthenates and molybdates are.", "The remaining notes are on the crystal's structure and ground state.", "The crystal's relaxation began in space group C222_1 with 22 atoms in the primitive cell, and didn't keep that symmetry.", "Started from a learned potential's guess instead, DFT relaxes the crystal into another form, with space group P1 and 14.87 Å³ per atom, which is 3 meV per atom lower."]}, "run_times": {"this_property": ["HSE06 single point with band energies (44 atoms, 12 k-points, bands at 2 k-points, spin-polarised): 1.9 min on 32 vCPUs (AMD EPYC).", "PBEsol+U single point, 2 runs (44 atoms, 9 k-points, spin-polarised): 29 to 36 s each on 4 vCPUs (AMD EPYC).", "PBEsol+U search for the lowest filling of the orbitals (44 atoms, 9 k-points, spin-polarised, light settings): 90 s on 16 vCPUs (AMD EPYC).", "HSE06 single point with band energies (44 atoms, 12 k-points, bands at 2 k-points, spin-polarised): 7.8 min on 32 vCPUs (AMD EPYC).", "r²SCAN+U single point with independent-particle optics, 2 runs (44 atoms, 64 k-points, spin-polarised): 3.4 min (1 k-point for the optics, 83 empty bands) and 71 min (157 empty bands) on 16 vCPUs (AMD EPYC).", "Together these used 26 vCPU-hours."]}}